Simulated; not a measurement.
{"what": "The passage of one Cr atom through monolayer 1T-TiS₂ with no defect.", "series": ["Metals through monolayer 1T-TiS₂ with no defect (the metal changes)", "Cr through openings in monolayer 1T-TiS₂ (the opening changes)", "Cr through sheets with no defect (the sheet changes)"], "method": "Plane-wave PAW DFT in our DFT code, with a smooth cutoff about 480 eV, Gaussian smearing of 0.05 eV, a dipole correction and a search for lower electronic states at each minimum and top. Structures, and every value that names no other method, are from r²SCAN+rVV10 on a shifted 2×2 k-mesh, at its own lattice constant. The values of HSE06+rVV10, rev-vdW-DF2, RPBE are single points at those structures, and not their own minima or saddles. HSE06's rVV10 has our DFT code's own fitted damping. RPBE has no dispersion. Each value under energies includes the change that r²SCAN+rVV10 gave on a shifted 4×4 k-mesh. The periodic cell is neutral, with one guest, and the sheet free-standing, with no substrate, metal film or field. Energies are static, with no zero-point or thermal terms, and with collinear spin and no spin–orbit coupling.", "search": "The learned potential PET-MAD-S 1.6 proposed the structures: it dropped the atom on up to ten spots of each face (or of one, where they're alike) and put it at 16 random places in the sheet, all within 2.3 Å of the cell's middle, and relaxed 10 ways through, of which 3 had their minima relaxed in DFT. The minima and tops given here were then relaxed in r²SCAN+rVV10, with every atom free and the cell fixed, the tops by a climbing elastic band. The atom was also dropped on any of the usual sites that those lacked in r²SCAN+rVV10 itself. The path is the lowest over all those hops, which may be joined through copies by symmetry. Hops that looked far lower than the highest weren't climbed. No path was tried on which the atom stays behind in place of one of the sheet's, so a lower route may exist. The landings and the path were chosen on the coarser k-mesh. In choosing the deepest minimum, one more within 0.15 eV of the lowest was also compared on the finer one.", "lab_check": "The barriers are unchecked, as we found no measured one for a metal's passage through a known opening. Against related measurements, mostly on supported sheets or bulk crystals, r²SCAN+rVV10 missed two of our marks. Taking a top under the free atom's energy plus 0.3 eV as passable, it gave 4 of 5 reported outcomes (3 of them inferred with DFT's help), but not the only one that was blocked, Au at bilayer silica. For K on graphene it gave a binding 46% (0.46 eV) stronger, and a height just over 7% lower, than those on graphite, against marks of 25% and 7%. It met our marks on 6 bond lengths in graphene's holes (1.2% off on average; 4 are EXAFS fits of N-doped carbon powders) and on adatoms' sites and magnetism (5 of 6 right, but not Co's site).", "known_errors": "The search can miss a lower path or minimum. A second one, with other random starts and twice the effort, moved 5 of 58 random cases' barriers by over 0.1 eV: one down by 0.4 eV (53%), and four up by 8 to 14%. Another learned potential led DFT to a barrier over 0.1 eV lower in 2 of 27 (by 4 to 5%), and to such a deeper minimum in 1 of 28 (by 7% of its binding). Cells about twice as large moved 10 barriers by 0.05 eV on average (1.5% of their mean, but 45% of the smallest), and their binding energies by up to 7%, though the cases that depend most on the k-mesh weren't among them. In 4 cases VASP, on the same structures, differed by up to 0.02 eV in the barrier (at most 8%) and up to 0.13 eV in the binding energy (29% of that one).", "definitions": "A minimum counts if the guest has pulled none of the sheet's atoms from its place, or else only where no other was found. A landing is the lowest such one that an atom dropped from that side relaxed into, which can lie within the sheet, or at which the proposed paths stopped at over 1.9 Å from the middle on that side, if the way from there has the same top. A barrier is the path's top over that landing, so it leaves out the energy to get away again afterwards. The binding energy is the free atom's and the empty sheet's, less that of the deepest minimum that counts, which needn't lie on the path. A height is over the sheet's middle plane, as that lies about the atom. The solid metal is antiferromagnetic bcc Cr.", "empty_sheet": {"cell": "Ti16S32", "unstrained_lattice_constant_A": 3.411, "faces_are_alike": true, "widest_straight_channel_radius_to_the_nuclei_A": 1.14, "cell_moment_muB": {"r²SCAN+rVV10": 0.0, "HSE06+rVV10": 0.0, "rev-vdW-DF2": 0.0, "RPBE": 0.0}, "work_function_of_the_upper_face_eV": 5.98}, "free_atom_moment_muB": {"r²SCAN+rVV10": 6.0, "HSE06+rVV10": 6.0, "rev-vdW-DF2": 6.0, "RPBE": 6.0}, "outcome": "In r²SCAN+rVV10 the cell's moment is 5 μB at the upper landing and 2 at the top, so the barrier assumes that the spin changes freely on the way.", "energies": {"barrier_from_above_eV": {"r²SCAN+rVV10": 2.22, "HSE06+rVV10": 2.13, "rev-vdW-DF2": 1.82, "RPBE": 1.84}, "binding_energy_eV": {"r²SCAN+rVV10": 3.27, "HSE06+rVV10": 2.73, "rev-vdW-DF2": 3.47, "RPBE": 2.9}, "top_over_the_free_atom_eV": {"r²SCAN+rVV10": -1.04, "HSE06+rVV10": -0.6, "rev-vdW-DF2": -1.65, "RPBE": -1.05}, "deepest_minimum_over_the_solid_metal_eV": {"r²SCAN+rVV10": 0.48}, "top_over_the_solid_metal_eV": {"r²SCAN+rVV10": 2.71}}, "agreement": {"barrier_from_above": "The 4 functionals span 0.40 eV (18% of r²SCAN+rVV10's value), and agree on the sign.", "binding_energy": "The 4 functionals span 0.74 eV (23% of r²SCAN+rVV10's value), and agree on the sign.", "top_over_the_free_atom": "The 4 functionals span 1.05 eV (101% of r²SCAN+rVV10's value), and agree on the sign."}, "rates": {"about": "log₁₀ of the passages a second of an atom at the upper landing, by Arrhenius's law with an assumed, and not calculated, attempt frequency of 10¹³ per second. It leaves out getting away on the far side, and the atom's leaving by easier ways.", "at_100_C": {"r²SCAN+rVV10": -17.0, "HSE06+rVV10": -15.8, "rev-vdW-DF2": -11.6, "RPBE": -11.9, "spread_in_decades": 5.4}, "at_400_C": {"r²SCAN+rVV10": -3.6, "HSE06+rVV10": -2.9, "rev-vdW-DF2": -0.6, "RPBE": -0.8, "spread_in_decades": 3.0}}, "landing_from_above": {"height_A": 2.32, "nearest_neighbours_A": {"S": [2.27, 2.27, 2.27], "Ti": [3.11, 3.12, 3.12]}, "guest_hirshfeld_moment_muB": 3.78, "guest_bader_charge_e": 1.07, "largest_move_of_a_sheet_atom_A": 0.14, "cell_moment_muB": {"r²SCAN+rVV10": 4.94, "HSE06+rVV10": 5.0, "rev-vdW-DF2": 4.78, "RPBE": 4.83}, "about_the_moments": "On the finer k-mesh r²SCAN+rVV10 gives the cell 4.12 μB, so these moments, and the splitting of any levels, come partly from the coarser one.", "work_function_of_the_upper_face_eV": 5.26}, "top_of_the_path": {"height_A": 0.41, "nearest_neighbours_A": {"S": [2.28, 2.3, 2.3, 2.41], "Ti": [2.51, 2.53, 2.72]}, "guest_hirshfeld_moment_muB": 2.68, "guest_bader_charge_e": 1.01, "sheet_bonds_opened": ["S–Ti from 2.45 to 3.92 Å", "S–Ti from 2.45 to 3.99 Å"], "largest_move_of_a_sheet_atom_A": 1.02, "cell_moment_muB": {"r²SCAN+rVV10": 2.0, "HSE06+rVV10": 2.0, "rev-vdW-DF2": 2.02, "RPBE": 2.01}, "work_function_of_the_upper_face_eV": 5.69, "energy_of_bending_the_sheet_alone_eV": 3.29}, "path": {"about": "From above to below, in r²SCAN+rVV10, without the finer mesh. Energies count from the landing from above, and the images' include the smearing's entropy.", "steps": [{"minimum_eV": 0.0, "height_A": 2.32, "nearest_neighbours_A": {"S": [2.27, 2.27, 2.27], "Ti": [3.11, 3.12, 3.12]}}, {"hop": "climbed", "top_eV": 0.59, "images_height_A": [2.32, 2.05, 1.75, 1.39, 1.1], "images_eV": [0.0, 0.1, 0.33, 0.59, 0.37], "images_cell_moment_muB": [4.9, 5.0, 5.0, 5.1, 2.1]}, {"minimum_eV": 0.37, "height_A": 1.1, "nearest_neighbours_A": {"S": [2.17, 2.17, 2.17, 2.28], "Ti": [2.68, 2.7, 2.71]}}, {"hop": "climbed", "top_eV": 2.24, "images_height_A": [1.1, 1.11, 0.91, 0.41, -0.02, -0.5, -0.95, -1.11, -1.1], "images_eV": [0.37, 0.61, 1.5, 2.24, 2.19, 2.14, 1.39, 0.6, 0.37], "images_cell_moment_muB": [2.1, 2.1, 2.0, 2.0, 2.0, 4.0, 4.0, 2.2, 2.1]}, {"minimum_eV": 0.37, "height_A": -1.1, "nearest_neighbours_A": {"S": [2.17, 2.17, 2.17, 2.28], "Ti": [2.68, 2.7, 2.71]}}, {"hop": "a copy of another by symmetry", "top_eV": 0.59, "images_height_A": [-1.1, -1.39, -1.75, -2.05, -2.32], "images_eV": [0.37, 0.59, 0.33, 0.1, 0.0], "images_cell_moment_muB": [2.1, 5.1, 5.0, 5.0, 4.9]}, {"minimum_eV": 0.0, "height_A": -2.32, "nearest_neighbours_A": {"S": [2.27, 2.27, 2.27], "Ti": [3.11, 3.12, 3.12]}}], "higher_paths_tops_eV": [2.52, 2.75]}, "structures": {"about": "Cartesian positions in Å, from r²SCAN+rVV10, of the guest and of 24 of the sheet's atoms about its way.", "cell": [[13.645, 0.0, 0.0], [-6.822, 11.817, 0.0], [0.0, 0.0, 17.0]], "empty": ["Ti -0.84 1.50 0.00", "S 0.86 0.50 1.41", "S -0.86 -0.50 -1.41", "S -0.86 3.44 1.41", "S -2.55 2.47 -1.41", "Ti 2.57 -4.41 0.00", "Ti 0.84 -1.50 0.00", "S 2.55 -2.47 1.41", "S 0.86 -3.44 -1.41", "Ti 2.54 1.45 0.00", "S 4.26 0.49 1.41", "S 2.56 -0.49 -1.41", "Ti 0.87 4.46 0.00", "S 2.56 3.45 1.41", "S 0.85 2.45 -1.41", "Ti 4.28 -1.45 0.00", "S -4.27 -2.47 1.41", "Ti -4.28 1.45 0.00", "S -2.56 0.49 1.41", "S -4.26 -0.49 -1.41", "Ti -0.87 -4.46 0.00", "Ti -2.54 -1.45 0.00", "S -0.85 -2.45 1.41", "S -2.56 -3.45 -1.41"], "landing_from_above": ["Cr -0.86 -0.49 2.38", "Ti -0.85 1.54 0.00", "S 0.95 0.55 1.47", "S -0.85 -0.50 -1.31", "S -0.85 3.47 1.42", "S -2.54 2.45 -1.40", "Ti 2.57 -4.44 -0.01", "Ti 0.89 -1.50 0.01", "S 2.57 -2.47 1.42", "S 0.86 -3.44 -1.40", "Ti 2.61 1.51 -0.04", "S 4.28 0.50 1.40", "S 2.56 -0.50 -1.40", "Ti 0.86 4.45 -0.01", "S 2.57 3.46 1.40", "S 0.85 2.45 -1.40", "Ti 4.28 -1.48 -0.01", "S -4.28 -2.47 1.42", "Ti -4.32 1.51 -0.04", "S -2.66 0.55 1.47", "S -4.25 -0.50 -1.40", "Ti -0.85 -4.49 -0.04", "Ti -2.61 -1.51 0.00", "S -0.85 -2.57 1.47", "S -2.55 -3.44 -1.40"], "top_of_the_path": ["Cr -0.35 -0.24 0.36", "Ti -1.03 2.14 0.78", "S 0.81 0.86 2.02", "S -0.80 -0.81 -1.80", "S -0.91 4.01 1.92", "S -2.43 2.54 -1.10", "Ti 2.63 -4.57 -0.15", "Ti 1.09 -1.99 -0.77", "S 2.44 -2.51 1.11", "S 0.91 -3.92 -1.87", "Ti 2.43 1.52 0.46", "S 4.30 0.38 1.51", "S 2.59 -0.31 -1.38", "Ti 0.88 4.64 0.19", "S 2.61 3.58 1.62", "S 0.62 2.30 -0.90", "Ti 4.24 -1.43 -0.04", "S -4.18 -2.46 1.24", "Ti -4.27 1.48 0.01", "S -2.49 0.31 1.32", "S -4.30 -0.40 -1.53", "Ti -0.86 -4.59 -0.23", "Ti -2.58 -1.58 -0.42", "S -0.66 -2.43 0.97", "S -2.61 -3.64 -1.65"]}, "run_times": ["relaxation with r²SCAN+rVV10 in our DFT code (3 atoms): 6 s on 8 vCPUs (AMD EPYC).", "starting structures, relaxed by the learned potential PET-MAD-S 1.6 (48 atoms): 31 s on 4 vCPUs (AMD EPYC).", "r²SCAN+rVV10 relaxations in our DFT code, with searches for lower electronic states, 9 runs (48 to 49 atoms): 81 to 803 s each on 16 vCPUs (AMD EPYC).", "a search for resting places and paths, by the learned potential PET-MAD-S 1.6 (49 atoms): 373 s on 8 vCPUs (Intel Xeon).", "r²SCAN+rVV10 climbing elastic band in our DFT code, with a search for lower electronic states at its top, 4 runs (49 atoms): 858 to 1,751 s each on 16 vCPUs (AMD EPYC).", "single points in our DFT code, with searches for lower electronic states, by r²SCAN+rVV10, rev-vdW-DF2, RPBE, 5 runs (1 to 49 atoms): 35 to 625 s each on 16 vCPUs (AMD EPYC, AMD EPYC 9755).", "HSE06+rVV10 single point in our DFT code, started from r²SCAN+rVV10's, with searches for lower electronic states, 4 runs (1 to 49 atoms): 17 to 40 s each on one H200.", "single points in our DFT code, with searches for lower electronic states, by r²SCAN+rVV10 (48 atoms): 108 s on 16 vCPUs (AMD EPYC).", "r²SCAN+rVV10 relaxation of the solid metal in our DFT code (2 atoms): 10 s on 8 vCPUs (AMD EPYC)."]}